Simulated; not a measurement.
{"formula": "CuZnTe2", "space_group": "I-42d", "property": "Bader charges", "method": {"name": "r²SCAN+rVV10, with Bader's analysis of the density", "program": "our DFT code", "known_error": "In our tests on over 100 crystals, our DFT code's and VASP's mean charges of an element differed by 0.01 e in the median, and by about 0.3 e at most, in perchlorates, where our DFT code's match a calculation with all the electrons."}, "notes": ["A Bader charge is not an oxidation state: in a salt it's usually smaller, and in an alloy it also counts how the atoms share the space.", "Our own script averages the atoms' charges, and gives any maximum of the density on a bond between two like atoms of a non-metal or metalloid to those atoms.", "Electrons between the atoms, as in an electride, count as an atom's unless the density has a maximum there.", "The values leave out spin–orbit coupling."], "values": {"mean_charges_e": {"Cu": 0.23, "Zn": 0.53, "Te": -0.38}, "mean_basin_volumes_Å3": {"Cu": 16.4, "Zn": 16.8, "Te": 35.8}}, "structure": {"cell": {"a": 5.94, "c": 11.884}, "sites": [["Cu", "4a", 0, 0, 0], ["Zn", "4b", 0, 0, 0.5], ["Te", "8d", 0.237, 0.25, 0.125]], "relaxed_in": "r²SCAN+rVV10", "starting_structure": "a calculated one from the Alexandria database"}, "ground_state": {"method": "r²SCAN+rVV10", "program": "our DFT code", "energy_above_hull_meV_per_atom": 51, "magnetic_order": "none"}, "run_times": {"this_property": ["Our DFT code, r²SCAN+rVV10 single point with Bader charges (8 atoms, 432 k-points): 38 s on 4 vCPUs (AMD EPYC)."]}}